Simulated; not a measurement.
{"material": "Pnma Ni₂Si(001) on Fm-3m ThGe(100)", "family": "joints between two conductors", "design": {"substrate": "ThGe", "film": "Ni2Si", "fit": 1}, "method": "One abrupt interface between two stoichiometric slabs in vacuum, at 0 K, with the film strained to the substrate. Indices are on the axes of each space group's standard setting. Each crystal was relaxed beforehand in r²SCAN+rVV10 in VASP. The learned potential PET-MAD ranked its faces and endings, and with D3 chose the arrangement, and but for magnetic metals and some other magnets set the film's thinning and inner displacements and each slab's far face, which DFT holds as they are. r²SCAN+rVV10 in our DFT code (PAW, 480 eV, dipole correction) relaxed up to 6 Å on each side of the interface, and the same atoms of each slab alone, for up to three pairs of endings. The values are those of the pair with the highest work of separation less the cost of its two cuts, which is the potential's less what the bare slabs gain in DFT.", "check_against_measurements": {"summary": "The works were compared with published values for 30 pairs. The 6 pairs of solid elements, whose values rest on estimated surface energies, were 0.27 J/m² off (root mean square), but the 24 of a metal on a carbide, nitride or boride, mostly measured as liquid drops and then raised by 28% (the median by which the solid metals' calculated surface energies exceed their liquids' measured surface tensions), were 1.3 J/m² too high on average, and their differences hardly beat predicting none (1.15 against 1.26 J/m²). The work functions of 41 faces, nearly all of elements, were 0.31 eV off, and 0.11 eV too low on average. Works between other compounds, and the distance, are unchecked. About a fifth of the library was added after this comparison: most of its magnets, ordered alloys and semimetals, every crystal of over 24 atoms, and those with Pr, Nd or a noble gas.", "properties": {"work of separation": {"bar": "missed, with an error in a change of 1.18 J/m², against a bar of 0.45 and 1.44 for predicting no change", "least_change_taken_as_resolved": "1.45 J/m²"}, "contact potential": {"bar": "missed, with an error in a change of 0.41 eV, against a bar of 0.30 and 0.82 for predicting no change", "least_change_taken_as_resolved": "0.45 eV"}}}, "warnings": ["Nothing tests how far the two crystals would react in time, or whether this interface could be grown. Other faces, endings or oxygen contents can give very different values."], "substrate": {"formula": "ThGe", "space_group": "Fm-3m", "lattice_lengths_A": [6.074, 6.074, 6.074], "face": "(100)", "cells_in_the_ending": 1, "outer_planes_before_relaxing": "ThGe, ThGe at 3.0 Å", "on_the_relaxed_bare_face": "each element's outermost atom lies at a depth of 0.0 Å for Ge and 0.1 Å for Th", "bare_work_function_eV": 3.87}, "film": {"formula": "Ni2Si", "space_group": "Pnma", "lattice_lengths_A": [4.913, 3.698, 6.996], "face": "(001)", "cells_in_the_ending": 1, "outer_planes_before_relaxing": "Ni, Si at 0.6 Å, Ni at 1.0 Å, Ni at 1.9 Å", "on_the_relaxed_bare_face": "each element's outermost atom lies at a depth of 0.0 Å for Ni and 0.5 Å for Si", "note": "The lattice lengths are the unstrained crystal's, and the bare levels the strained film's.", "bare_work_function_eV": 4.77}, "fit": "6 cells of Ni₂Si(001) on 6 of ThGe(100), with [1-10] along [001], in 110.7 Å² and 192 atoms; the film is strained by +4.4% and −2.7% in the plane and −0.3% along its normal", "values": {"work_of_separation_J_per_m2": 2.95, "shortest_distance_across_A": 2.37, "contact_potential_eV": 0.9}, "standard_errors": {}, "definitions": {"work_of_separation_J_per_m2": "The energy to part the interface into two relaxed slabs, with the film still strained.", "shortest_distance_across_A": "The shortest distance between an atom of the substrate and one of the film.", "contact_potential_eV": "The film's work function less the substrate's, on the bare faces that join."}, "search": ["the learned potential PET-MAD, with D3's dispersion, relaxed 30 placings of 3 pairs of endings, and has a work of separation of 3.26 J/m² for this one", "ThGe ends, before relaxing and in one cell of its face, in ThGe, ThGe at 3.0 Å", "Ni₂Si ends, before relaxing and in one cell of its face, in Ni, Si at 0.6 Å, Ni at 1.0 Å, Ni at 1.9 Å"], "other_endings": ["in the same DFT with Ni₂Si ending in Ni, Si at 0.4 Å, Ni at 1.0 Å, Ni at 1.6 Å, which ranks 0.38 J/m² behind: contact potential +0.67 eV and work of separation 2.63 J/m², with a bare work function of 4.55 eV for Ni₂Si and Ni–Ge nearest across (its joined cell's furthest atom, of Th, moved 0.57 Å)", "in the same DFT with Ni₂Si ending in Si, Ni at 0.4 Å, Ni at 1.2 Å, Si at 1.6 Å, which ranks 0.52 J/m² behind: contact potential +1.07 eV and work of separation 2.52 J/m², with a bare work function of 4.94 eV for Ni₂Si and Ni–Ge nearest across (its joined cell's furthest atom, of Si, moved 0.96 Å)"], "bonding": "shortest distance across 2.37 Å (Ni–Ge, the film's atom first); contacts within 1.17 times their covalent radii and 0.7 Å of both atoms' shortest: Ni–Ge 12.6 per nm² at 2.37–2.69 Å, Si–Ge 4.5 per nm² at 2.49–2.65 Å, Ni–Th 15.4 per nm² at 2.62–3.47 Å, Si–Th 5.4 per nm² at 2.93–3.16 Å", "structure": {"cell_A": [[4.295, 4.295, 0.0], [-12.885, 12.885, 0.0], [0.0, 0.0, 38.4]], "symbols": "Th Ge Th Ge Th Ge Th Ge Th Ge Th Ge Th Ge Th Ge Th Ge Th Ge Th Ge Th Ge Th Ge Th Ge Th Ge Th Ge Th Ge Th Ge Th Ge Th Ge Th Ge Th Ge Th Ge Th Ge Ni Si Ni Ni Si Ni Ni Si Ni Ni Si Ni Ni Si Ni Ni Si Ni Ni Si Ni Ni Si Ni Ni Si Ni Ni Si Ni Ni Si Ni Ni Si Ni Ni Si Ni Ni Si Ni Ni Si Ni Ni Si Ni Ni Si Ni Ni Si Ni Ni Si Ni Ni Si Ni Ni Si Ni Ni Si Ni Ni Si Ni Ni Si Ni Ni Si Ni Ni Si Ni Ni Si Ni Ni Si Ni Ni Si Ni Ni Si Ni Ni Si Ni Ni Si Ni Ni Si Ni Ni Si Ni Ni Si Ni Ni Si Ni Ni Si Ni Ni Si Ni Ni Si Ni Ni Si Ni Ni Si Ni Ni Si Ni Ni Si Ni Ni Si Ni Ni Si Ni Ni Si Ni Ni Si Ni Ni Si Ni", "substrate_atoms": 48, "positions_from_the_learned_potential_A": [[-6.44, 10.74, 7.46], [-8.58, 8.59, 7.29], [-8.59, 8.59, 10.41], [-6.44, 10.74, 10.39], [-6.3, 10.89, 13.38], [-8.45, 8.75, 13.45], [-7.96, 9.12, 16.39], [-5.89, 11.27, 16.68], [-10.73, 10.74, 7.46], [-8.58, 12.88, 7.29], [-8.59, 12.89, 10.41], [-10.74, 10.74, 10.39], [-10.64, 10.81, 13.4], [-8.51, 12.98, 13.44], [-8.33, 13.09, 16.42], [-10.53, 10.92, 16.55], [-2.14, 6.44, 7.46], [-4.29, 4.29, 7.29], [-4.29, 4.3, 10.41], [-2.15, 6.45, 10.39], [-2.26, 6.36, 13.37], [-0.08, 8.5, 13.39], [-0.37, 8.33, 16.34], [-2.57, 6.23, 16.46], [-6.44, 6.44, 7.46], [-4.29, 8.59, 7.29], [-4.29, 8.59, 10.41], [-6.44, 6.45, 10.39], [-6.36, 6.55, 13.39], [-4.22, 8.68, 13.26], [-4.11, 8.86, 16.05], [-6.17, 6.71, 16.64], [-10.73, 15.03, 7.46], [-12.88, 12.88, 7.29], [0.0, 0.0, 10.41], [2.15, 2.15, 10.39], [-10.79, 14.97, 13.41], [-8.63, 17.11, 13.46], [-8.75, 16.94, 16.45], [1.87, 1.98, 16.58], [-2.14, 2.15, 7.46], [0.01, 4.29, 7.29], [0.0, 4.3, 10.41], [-2.15, 2.15, 10.39], [2.04, 6.31, 13.41], [-0.13, 4.17, 13.52], [-0.66, 3.8, 16.56], [1.62, 5.8, 16.45], [-1.74, 6.72, 31.11], [-5.91, 8.01, 30.68], [-3.61, 8.3, 30.31], [-4.86, 6.32, 29.49], [-2.65, 6.62, 29.08], [-6.71, 7.9, 28.41], [-4.21, 8.26, 27.83], [-5.13, 6.25, 27.21], [-2.4, 6.68, 26.83], [-6.08, 7.92, 25.98], [-3.35, 8.37, 25.62], [-4.26, 6.36, 24.98], [-1.75, 6.72, 24.35], [-5.86, 8.01, 23.71], [-3.59, 8.28, 23.37], [-4.91, 6.34, 22.51], [-2.63, 6.63, 22.19], [-6.8, 7.84, 21.5], [-4.28, 8.23, 20.82], [-5.29, 6.3, 20.28], [-2.25, 6.71, 19.96], [-6.48, 7.78, 18.84], [-2.95, 8.4, 18.7], [-4.29, 6.62, 18.21], [-2.45, 10.3, 31.11], [-6.62, 11.59, 30.68], [-4.32, 11.88, 30.31], [-5.58, 9.9, 29.49], [-3.37, 10.2, 29.08], [-7.43, 11.48, 28.41], [-4.93, 11.83, 27.83], [-5.84, 9.83, 27.21], [-3.11, 10.26, 26.83], [-6.8, 11.5, 25.98], [-4.07, 11.95, 25.62], [-4.98, 9.94, 24.98], [-2.47, 10.29, 24.35], [-6.57, 11.59, 23.71], [-4.32, 11.87, 23.38], [-5.68, 9.87, 22.52], [-3.41, 10.15, 22.2], [-7.51, 11.45, 21.46], [-5.06, 11.73, 20.97], [-6.12, 9.71, 20.33], [-3.2, 10.21, 19.99], [-6.96, 11.31, 18.92], [-4.42, 11.67, 18.75], [-4.96, 9.53, 18.4], [-8.18, 13.17, 31.11], [0.53, 1.57, 30.68], [-10.05, 14.75, 30.31], [-11.3, 12.76, 29.49], [-9.1, 13.06, 29.08], [-0.27, 1.46, 28.41], [-10.66, 14.7, 27.83], [-11.57, 12.69, 27.21], [-8.84, 13.12, 26.83], [0.36, 1.48, 25.98], [-9.8, 14.81, 25.62], [-10.7, 12.8, 24.98], [-8.2, 13.16, 24.35], [0.59, 1.57, 23.71], [-10.01, 14.76, 23.33], [-11.35, 12.78, 22.48], [-9.06, 13.08, 22.1], [-0.18, 1.52, 21.4], [-10.59, 14.81, 20.88], [-11.36, 12.75, 20.19], [-8.82, 13.09, 19.78], [0.73, 1.65, 18.85], [-9.74, 14.9, 18.7], [-10.6, 12.84, 18.0], [-7.46, 9.59, 31.11], [-7.34, 15.17, 30.68], [-9.34, 11.17, 30.31], [-6.29, 13.48, 29.49], [-8.38, 9.48, 29.08], [-8.14, 15.06, 28.41], [-9.94, 11.12, 27.83], [-6.56, 13.41, 27.21], [-8.12, 9.54, 26.83], [-7.52, 15.08, 25.98], [-9.08, 11.23, 25.62], [-5.69, 13.52, 24.98], [-7.48, 9.58, 24.35], [-7.29, 15.17, 23.71], [-9.31, 11.16, 23.35], [-6.38, 13.47, 22.49], [-8.39, 9.45, 22.13], [-8.11, 15.06, 21.41], [-9.95, 11.07, 20.92], [-6.59, 13.34, 20.22], [-8.3, 9.37, 19.8], [-7.45, 15.09, 18.87], [-9.25, 11.1, 18.7], [-5.86, 13.33, 18.04], [-8.9, 16.75, 31.11], [-0.18, 5.14, 30.68], [2.12, 5.44, 30.31], [0.87, 3.46, 29.49], [3.07, 3.75, 29.08], [-0.98, 5.04, 28.41], [1.51, 5.39, 27.83], [0.6, 3.39, 27.21], [3.33, 3.82, 26.83], [-0.36, 5.06, 25.98], [2.37, 5.5, 25.62], [1.46, 3.5, 24.98], [-8.91, 16.74, 24.35], [-0.13, 5.15, 23.71], [2.17, 5.43, 23.34], [0.88, 3.49, 22.48], [3.2, 3.8, 22.09], [-0.93, 5.1, 21.54], [1.64, 5.44, 20.78], [0.6, 3.49, 20.2], [3.63, 3.91, 19.79], [-0.43, 5.19, 19.01], [2.82, 5.74, 18.71], [1.64, 3.9, 18.16], [-1.02, 3.14, 31.11], [-0.9, 8.72, 30.68], [-2.89, 4.72, 30.31], [0.15, 7.04, 29.49], [-1.94, 3.04, 29.08], [-1.7, 8.62, 28.41], [-3.5, 4.68, 27.83], [-0.12, 6.97, 27.21], [-1.68, 3.1, 26.83], [-1.07, 8.64, 25.98], [-2.64, 4.79, 25.62], [0.75, 7.08, 24.98], [-1.04, 3.14, 24.35], [-0.85, 8.73, 23.71], [-2.84, 4.72, 23.39], [0.18, 7.06, 22.56], [-1.84, 3.06, 22.18], [-1.72, 8.63, 21.53], [-3.48, 4.78, 21.0], [-0.03, 7.0, 20.36], [-1.63, 3.3, 19.97], [-0.78, 8.69, 19.13], [-2.75, 4.91, 18.67], [0.99, 7.03, 18.33]], "relaxed_positions_A": [[-6.44, 10.74, 7.46], [-8.58, 8.59, 7.29], [-8.59, 8.59, 10.41], [-6.44, 10.74, 10.39], [-6.27, 10.92, 13.39], [-8.43, 8.76, 13.43], [-7.89, 9.16, 16.41], [-5.87, 11.33, 16.67], [-10.73, 10.74, 7.46], [-8.58, 12.88, 7.29], [-8.59, 12.89, 10.41], [-10.74, 10.74, 10.39], [-10.64, 10.83, 13.42], [-8.51, 12.98, 13.43], [-8.33, 13.12, 16.45], [-10.5, 10.94, 16.53], [-2.14, 6.44, 7.46], [-4.29, 4.29, 7.29], [-4.29, 4.3, 10.41], [-2.15, 6.45, 10.39], [-2.24, 6.32, 13.38], [-0.12, 8.47, 13.39], [-0.4, 8.27, 16.38], [-2.68, 6.16, 16.34], [-6.44, 6.44, 7.46], [-4.29, 8.59, 7.29], [-4.29, 8.59, 10.41], [-6.44, 6.45, 10.39], [-6.36, 6.55, 13.42], [-4.21, 8.68, 13.26], [-4.08, 8.91, 16.09], [-6.11, 6.73, 16.6], [-10.73, 15.03, 7.46], [-12.88, 12.88, 7.29], [0.0, 0.0, 10.41], [2.15, 2.15, 10.39], [-10.8, 14.98, 13.43], [-8.64, 17.12, 13.44], [-8.74, 16.97, 16.47], [1.88, 1.99, 16.59], [-2.14, 2.15, 7.46], [0.01, 4.29, 7.29], [0.0, 4.3, 10.41], [-2.15, 2.15, 10.39], [2.0, 6.29, 13.41], [-0.15, 4.13, 13.46], [-0.66, 3.81, 16.55], [1.63, 5.79, 16.44], [-1.72, 6.73, 31.16], [-5.89, 8.01, 30.73], [-3.6, 8.31, 30.36], [-4.85, 6.33, 29.54], [-2.64, 6.62, 29.13], [-6.7, 7.91, 28.46], [-4.2, 8.26, 27.88], [-5.11, 6.26, 27.26], [-2.38, 6.69, 26.88], [-6.07, 7.93, 26.03], [-3.34, 8.37, 25.67], [-4.25, 6.37, 25.03], [-1.74, 6.72, 24.4], [-5.84, 8.02, 23.76], [-3.58, 8.29, 23.42], [-4.91, 6.33, 22.55], [-2.65, 6.62, 22.22], [-6.77, 7.84, 21.55], [-4.28, 8.24, 20.88], [-5.25, 6.28, 20.3], [-2.28, 6.68, 19.99], [-6.38, 7.79, 18.87], [-3.07, 8.37, 18.78], [-4.27, 6.55, 18.21], [-2.44, 10.31, 31.16], [-6.61, 11.59, 30.73], [-4.31, 11.89, 30.36], [-5.56, 9.91, 29.54], [-3.35, 10.2, 29.13], [-7.41, 11.49, 28.46], [-4.92, 11.84, 27.88], [-5.83, 9.84, 27.26], [-3.1, 10.27, 26.88], [-6.79, 11.51, 26.03], [-4.06, 11.95, 25.67], [-4.96, 9.94, 25.03], [-2.46, 10.3, 24.4], [-6.56, 11.6, 23.76], [-4.3, 11.88, 23.42], [-5.66, 9.87, 22.57], [-3.41, 10.16, 22.22], [-7.49, 11.46, 21.56], [-5.04, 11.74, 20.98], [-6.1, 9.72, 20.37], [-3.17, 10.22, 20.01], [-6.93, 11.36, 18.98], [-4.32, 11.73, 18.76], [-5.02, 9.67, 18.41], [-8.17, 13.17, 31.16], [0.55, 1.57, 30.73], [-10.04, 14.75, 30.36], [-11.29, 12.77, 29.54], [-9.08, 13.07, 29.13], [-0.25, 1.47, 28.46], [-10.64, 14.7, 27.88], [-11.56, 12.7, 27.26], [-8.82, 13.13, 26.88], [0.37, 1.49, 26.03], [-9.78, 14.82, 25.67], [-10.69, 12.81, 25.03], [-8.18, 13.16, 24.4], [0.6, 1.57, 23.76], [-10.01, 14.76, 23.39], [-11.36, 12.78, 22.52], [-9.09, 13.07, 22.14], [-0.2, 1.51, 21.49], [-10.59, 14.8, 20.9], [-11.38, 12.74, 20.23], [-8.83, 13.1, 19.84], [0.73, 1.64, 18.9], [-9.71, 14.91, 18.72], [-10.61, 12.85, 18.03], [-7.45, 9.59, 31.16], [-7.33, 15.17, 30.73], [-9.32, 11.17, 30.36], [-6.28, 13.49, 29.54], [-8.37, 9.49, 29.13], [-8.13, 15.07, 28.46], [-9.93, 11.13, 27.88], [-6.55, 13.42, 27.26], [-8.11, 9.55, 26.88], [-7.5, 15.09, 26.03], [-9.07, 11.24, 25.67], [-5.68, 13.52, 25.03], [-7.47, 9.59, 24.4], [-7.27, 15.17, 23.76], [-9.3, 11.17, 23.4], [-6.37, 13.48, 22.54], [-8.4, 9.45, 22.16], [-8.12, 15.05, 21.5], [-9.95, 11.07, 20.93], [-6.6, 13.34, 20.26], [-8.28, 9.4, 19.85], [-7.42, 15.1, 18.93], [-9.21, 11.12, 18.72], [-5.85, 13.36, 18.08], [-8.88, 16.75, 31.16], [-0.17, 5.15, 30.73], [2.13, 5.45, 30.36], [0.88, 3.46, 29.54], [3.09, 3.76, 29.13], [-0.97, 5.05, 28.46], [1.53, 5.4, 27.88], [0.61, 3.39, 27.26], [3.35, 3.82, 26.88], [-0.34, 5.07, 26.03], [2.39, 5.51, 25.67], [1.48, 3.5, 25.03], [-8.9, 16.74, 24.4], [-0.12, 5.15, 23.76], [2.18, 5.44, 23.38], [0.88, 3.49, 22.52], [3.16, 3.79, 22.13], [-0.95, 5.08, 21.6], [1.62, 5.42, 20.79], [0.58, 3.46, 20.25], [3.62, 3.91, 19.86], [-0.44, 5.17, 19.06], [2.82, 5.73, 18.74], [1.63, 3.89, 18.22], [-1.01, 3.15, 31.16], [-0.88, 8.73, 30.73], [-2.88, 4.73, 30.36], [0.16, 7.04, 29.54], [-1.92, 3.04, 29.13], [-1.69, 8.63, 28.46], [-3.48, 4.68, 27.88], [-0.1, 6.97, 27.26], [-1.67, 3.11, 26.88], [-1.06, 8.65, 26.03], [-2.62, 4.8, 25.67], [0.76, 7.08, 25.03], [-1.03, 3.14, 24.4], [-0.83, 8.73, 23.76], [-2.83, 4.72, 23.43], [0.15, 7.06, 22.59], [-1.87, 3.04, 22.21], [-1.73, 8.62, 21.58], [-3.5, 4.77, 20.99], [-0.07, 6.99, 20.39], [-1.65, 3.29, 20.0], [-0.87, 8.66, 19.13], [-2.73, 4.89, 18.66], [0.96, 7.0, 18.36]], "largest_force_eV_per_A": 0.066}, "run_times": ["structure search with the learned potential PET-MAD and D3 (192 atoms): 409 s on 16 vCPUs (AMD EPYC).", "r²SCAN+rVV10 relaxation of a slab in our DFT code, 7 runs (48 to 192 atoms): 93 to 2,392 s each on 16 vCPUs (AMD EPYC, Intel Xeon).", "r²SCAN+rVV10 single point of a slab in our DFT code, 3 runs (192 atoms): 267 to 290 s each on 60 vCPUs (Intel Xeon).", "r²SCAN+rVV10 single point of a slab in our DFT code, 4 runs (48 to 144 atoms): 64 to 326 s each on 16 vCPUs (AMD EPYC, Intel Xeon)."]}